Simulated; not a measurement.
{"material": "amorphous Si₀.₈Be₀.₂O₁.₈ on GaAs", "family": "amorphous insulators on silicon, germanium and other cubic channels", "design": {"channel": "GaAs", "host": "Si", "guest": "Be", "share": 0.2, "nitrogen": 0}, "what": "one cell of amorphous Si₀.₈Be₀.₂O₁.₈", "formula": "Be9O81Si36", "method": "Quenched from the melt with the learned potential PET-MAD, which also gave the vibrations, and relaxed with its cell in r²SCAN (our DFT code). The gap with vibrations is from one snapshot, so its difference from the gap at rest is noisy. A gap is at Γ. It passes over one filled level for every 20 anions, and up to as many empty ones that are spread over fewer than ten atoms. The optical permittivity is from r²SCAN in VASP.", "check_against_measurements": {"summary": "This method failed its check, against internal photoemission from one group on 12 channels and photoemission from seven groups on silicon. Between channels, a change in the insulator's conduction edge over the channel's valence edge was 0.68 eV off (root mean square), where 0.5 was allowed and predicting no change gives 0.70. A change of insulator was 0.69 eV off for electrons, against 0.64, and 0.87 for holes, against 0.92. Without silica, both were about twice as far off as predicting no change. Against internal photoemission, the conduction edges of insulators other than silica lay 0.5 eV too low on silicon, on average, and 0.5 eV too high on germanium. Barriers for holes were 0.7 eV too high on average, and Al₂O₃'s and HfO₂'s on silicon 0.9 to 2.3 eV too high. Nine of the alloy channels weren't compared, SiGe among them. The channel's gap, which the barrier for electrons subtracts, is unchecked, as are the density, the permittivity and the bonds.", "properties": {}}, "caveats": ["By our own rule, a cell is partly crystallised if its cations' strongest Bragg peak is over half a perfect crystal's. Glassy ones have 0.15 to 0.4 of it, and some lie between.", "The hybrid's gaps of these glasses can miss those of real films by about 2 eV either way. Silica's is 9.9 eV against a measured 8.9 (Afanas'ev and Stesmans, 2000)."], "quench_ps": 13.8, "partly_crystallised": false, "density_g_cm3": 2.383, "optical_permittivity_zz": 2.258, "gap_ev": {"r2scan": 5.761, "hse06": 6.889, "dielectric_dependent_pbe0": 9.66, "dielectric_dependent_pbe0_with_vibrations": 9.489}, "cations": {"Be": {"anions_around": 3.222, "median_bond_angstrom": 1.618}, "Si": {"anions_around": 4.0, "median_bond_angstrom": 1.619}}, "largest_force_left_ev_angstrom": 0.022, "structure_from_learned_potential": {"lattice_angstrom": [[11.929, 0.0, 0.0], [0.0, 11.929, 0.0], [0.0, 0.0, 11.929]], "sites_fractional": [["O", 0.4692, 0.162, 0.6199], ["O", 0.3619, 0.6184, 0.9109], ["O", 0.6058, 0.3033, 0.7142], ["O", 0.7165, 0.7899, 0.9898], ["Si", 0.5942, 0.9282, 0.383], ["O", 0.0617, 0.7916, 0.9894], ["O", 0.9331, 0.364, 0.0427], ["Si", 0.548, 0.3511, 0.4555], ["Be", 0.1019, 0.0602, 0.2248], ["O", 0.9718, 0.8462, 0.6903], ["O", 0.4621, 0.311, 0.0712], ["O", 0.3347, 0.908, 0.4233], ["Si", 0.568, 0.6974, 0.5143], ["Be", 0.0884, 0.3744, 0.3704], ["O", 0.3377, 0.8503, 0.2106], ["Si", 0.0835, 0.4971, 0.7657], ["O", 0.8978, 0.1531, 0.0809], ["O", 0.9628, 0.5891, 0.9984], ["O", 0.1424, 0.8637, 0.333], ["Si", 0.9147, 0.3972, 0.5829], ["O", 0.6637, 0.6156, 0.4581], ["O", 0.6496, 0.9856, 0.9318], ["O", 0.1628, 0.1408, 0.153], ["Si", 0.5512, 0.4252, 0.6907], ["O", 0.2902, 0.187, 0.9842], ["O", 0.6704, 0.317, 0.1631], ["Be", 0.0724, 0.9051, 0.0427], ["O", 0.8071, 0.4655, 0.8878], ["O", 0.3001, 0.0447, 0.8177], ["O", 0.1829, 0.6123, 0.03], ["O", 0.425, 0.2985, 0.4348], ["Si", 0.3123, 0.3716, 0.7112], ["Si", 0.0786, 0.9501, 0.4176], ["O", 0.1119, 0.0733, 0.3582], ["O", 0.8852, 0.5886, 0.4014], ["O", 0.8078, 0.9521, 0.09], ["Be", 0.2931, 0.7258, 0.6397], ["Si", 0.3712, 0.606, 0.4007], ["O", 0.3069, 0.1245, 0.4634], ["O", 0.3269, 0.2645, 0.7936], ["O", 0.0665, 0.1965, 0.9549], ["O", 0.306, 0.8364, 0.9128], ["Si", 0.7914, 0.594, 0.5], ["O", 0.112, 0.9468, 0.5483], ["Si", 0.8763, 0.9289, 0.7423], ["O", 0.4246, 0.4444, 0.734], ["O", 0.7244, 0.9576, 0.3973], ["O", 0.1742, 0.7497, 0.6145], ["Si", 0.2742, 0.827, 0.3311], ["O", 0.6003, 0.4103, 0.3493], ["Si", 0.2334, 0.9393, 0.8675], ["O", 0.8565, 0.1136, 0.4891], ["Si", 0.5492, 0.054, 0.991], ["O", 0.5713, 0.8129, 0.4458], ["Si", 0.3898, 0.7399, 0.859], ["Si", 0.8438, 0.0185, 0.3947], ["O", 0.5168, 0.0268, 0.4378], ["O", 0.6382, 0.5947, 0.954], ["O", 0.7049, 0.1238, 0.6524], ["O", 0.5168, 0.7729, 0.8959], ["O", 0.5449, 0.4439, 0.5565], ["O", 0.0236, 0.4232, 0.862], ["O", 0.6178, 0.5293, 0.175], ["Si", 0.4357, 0.9468, 0.192], ["Si", 0.7122, 0.5605, 0.8476], ["O", 0.5388, 0.7157, 0.1096], ["O", 0.0379, 0.4532, 0.283], ["Si", 0.938, 0.238, 0.9846], ["Si", 0.9193, 0.4705, 0.3413], ["O", 0.3748, 0.7421, 0.7269], ["O", 0.9012, 0.0549, 0.6977], ["O", 0.6038, 0.1413, 0.0759], ["Si", 0.1027, 0.857, 0.6529], ["O", 0.8624, 0.9295, 0.8791], ["O", 0.3124, 0.4911, 0.4233], ["Si", 0.5024, 0.6019, 0.1773], ["Si", 0.3031, 0.5485, 0.0128], ["Si", 0.7595, 0.9154, 0.9686], ["O", 0.8219, 0.6972, 0.5815], ["O", 0.152, 0.9078, 0.7681], ["O", 0.6106, 0.7213, 0.6417], ["O", 0.6308, 0.2522, 0.4988], ["O", 0.8618, 0.0731, 0.2724], ["O", 0.0889, 0.6236, 0.8239], ["O", 0.1628, 0.9947, 0.9793], ["Be", 0.3805, 0.2173, 0.5407], ["Si", 0.8927, 0.0379, 0.1467], ["O", 0.2805, 0.4188, 0.9899], ["Si", 0.7394, 0.7415, 0.6801], ["Si", 0.3576, 0.1565, 0.8631], ["O", 0.208, 0.4538, 0.739], ["O", 0.7595, 0.8739, 0.6989], ["O", 0.4367, 0.6555, 0.5147], ["Si", 0.1668, 0.1351, 0.0209], ["O", 0.3842, 0.0521, 0.2647], ["O", 0.771, 0.67, 0.7924], ["O", 0.2984, 0.3192, 0.5877], ["O", 0.8028, 0.4743, 0.5676], ["O", 0.644, 0.3216, 0.9452], ["O", 0.6344, 0.5102, 0.7519], ["O", 0.2769, 0.6992, 0.3683], ["O", 0.8526, 0.2423, 0.8823], ["Si", 0.5968, 0.2012, 0.6223], ["Be", 0.1973, 0.1728, 0.4047], ["Be", 0.3023, 0.3659, 0.4523], ["O", 0.0061, 0.4703, 0.6543], ["Si", 0.8353, 0.1457, 0.62], ["O", 0.02, 0.9777, 0.1479], ["O", 0.5541, 0.9147, 0.2529], ["O", 0.9453, 0.9286, 0.4088], ["O", 0.8828, 0.2744, 0.6331], ["O", 0.186, 0.2993, 0.3991], ["O", 0.4597, 0.9754, 0.0615], ["O", 0.4696, 0.6201, 0.307], ["Si", 0.6759, 0.4252, 0.2401], ["Be", 0.3479, 0.3206, 0.0265], ["O", 0.4841, 0.1239, 0.8933], ["O", 0.9605, 0.3828, 0.4515], ["Be", 0.7545, 0.3221, 0.8916], ["Si", 0.0765, 0.6601, 0.9603], ["Si", 0.9333, 0.4653, 0.9536], ["Si", 0.3858, 0.0335, 0.4013], ["Si", 0.5912, 0.2778, 0.06], ["Si", 0.6008, 0.7206, 0.9891], ["O", 0.3886, 0.5571, 0.1192], ["O", 0.8075, 0.4368, 0.2741]]}, "structure_after_r2scan": {"lattice_angstrom": [[11.688, 0.223, -0.049], [0.223, 11.999, -0.074], [-0.049, -0.074, 11.873]], "sites_fractional": [["O", 0.4824, 0.1765, 0.6303], ["O", 0.3659, 0.6125, 0.9145], ["O", 0.6345, 0.3076, 0.7311], ["O", 0.7169, 0.7934, 0.003], ["Si", 0.5979, 0.9243, 0.3764], ["O", 0.0544, 0.795, 0.9953], ["O", 0.912, 0.3685, 0.03], ["Si", 0.5569, 0.3484, 0.4629], ["Be", 0.0975, 0.0692, 0.2235], ["O", 0.9806, 0.8351, 0.6766], ["O", 0.4528, 0.2937, 0.0868], ["O", 0.3364, 0.9075, 0.4164], ["Si", 0.5579, 0.7061, 0.5102], ["Be", 0.0957, 0.3788, 0.3727], ["O", 0.3469, 0.8546, 0.2009], ["Si", 0.0854, 0.5006, 0.7708], ["O", 0.8806, 0.1662, 0.0833], ["O", 0.9636, 0.5902, 0.0066], ["O", 0.1461, 0.8751, 0.3148], ["Si", 0.9201, 0.3926, 0.587], ["O", 0.6486, 0.6069, 0.4733], ["O", 0.646, 0.9798, 0.9162], ["O", 0.1538, 0.148, 0.1497], ["Si", 0.5563, 0.4248, 0.7046], ["O", 0.2777, 0.1871, 0.9813], ["O", 0.6645, 0.3032, 0.174], ["Be", 0.0647, 0.9099, 0.0442], ["O", 0.8202, 0.4925, 0.8656], ["O", 0.3048, 0.0347, 0.823], ["O", 0.1847, 0.6173, 0.0353], ["O", 0.4347, 0.2965, 0.4337], ["Si", 0.3121, 0.3668, 0.7149], ["Si", 0.0843, 0.9549, 0.4104], ["O", 0.1138, 0.0806, 0.3586], ["O", 0.87, 0.5809, 0.4037], ["O", 0.8066, 0.9623, 0.0779], ["Be", 0.3223, 0.7186, 0.6246], ["Si", 0.3635, 0.6085, 0.3986], ["O", 0.3125, 0.1258, 0.4695], ["O", 0.3039, 0.2528, 0.7851], ["O", 0.0466, 0.1947, 0.9497], ["O", 0.2965, 0.8288, 0.9155], ["Si", 0.7817, 0.5848, 0.5082], ["O", 0.1197, 0.9429, 0.5404], ["Si", 0.8868, 0.9219, 0.7336], ["O", 0.4308, 0.4204, 0.7558], ["O", 0.729, 0.9464, 0.4033], ["O", 0.1962, 0.7482, 0.605], ["Si", 0.2787, 0.8308, 0.3176], ["O", 0.6155, 0.4094, 0.3631], ["Si", 0.2291, 0.9358, 0.8671], ["O", 0.858, 0.1088, 0.4914], ["Si", 0.5493, 0.0542, 0.9822], ["O", 0.5657, 0.8039, 0.4204], ["Si", 0.389, 0.7338, 0.8643], ["Si", 0.8416, 0.0175, 0.393], ["O", 0.5197, 0.0212, 0.44], ["O", 0.6453, 0.5976, 0.9615], ["O", 0.7208, 0.1237, 0.6661], ["O", 0.5124, 0.7728, 0.9122], ["O", 0.5409, 0.4344, 0.5702], ["O", 0.0348, 0.4254, 0.8689], ["O", 0.6211, 0.5178, 0.1798], ["Si", 0.439, 0.9542, 0.1854], ["Si", 0.712, 0.5766, 0.8454], ["O", 0.5457, 0.7115, 0.1252], ["O", 0.0432, 0.4593, 0.2878], ["Si", 0.914, 0.2414, 0.9776], ["Si", 0.9203, 0.4672, 0.3437], ["O", 0.3844, 0.7322, 0.7317], ["O", 0.9215, 0.0472, 0.6982], ["O", 0.613, 0.1348, 0.0673], ["Si", 0.1149, 0.8511, 0.6433], ["O", 0.8639, 0.9151, 0.8699], ["O", 0.3099, 0.4951, 0.4273], ["Si", 0.5065, 0.5973, 0.1848], ["Si", 0.3053, 0.5476, 0.0161], ["Si", 0.7598, 0.9115, 0.9611], ["O", 0.8139, 0.6882, 0.5875], ["O", 0.1521, 0.9097, 0.761], ["O", 0.5987, 0.7515, 0.6318], ["O", 0.6467, 0.2525, 0.51], ["O", 0.8424, 0.0763, 0.2716], ["O", 0.084, 0.6271, 0.8283], ["O", 0.1537, 0.9964, 0.9763], ["Be", 0.3901, 0.2208, 0.542], ["Si", 0.8811, 0.0494, 0.1443], ["O", 0.2824, 0.4193, 0.9922], ["Si", 0.7303, 0.7558, 0.6748], ["Si", 0.3478, 0.1535, 0.862], ["O", 0.2138, 0.461, 0.7392], ["O", 0.7655, 0.884, 0.6804], ["O", 0.42, 0.6706, 0.5177], ["Si", 0.1526, 0.1373, 0.0168], ["O", 0.3819, 0.0551, 0.2648], ["O", 0.7484, 0.6953, 0.7949], ["O", 0.3057, 0.3249, 0.5861], ["O", 0.8, 0.4651, 0.5726], ["O", 0.6309, 0.3232, 0.9522], ["O", 0.6264, 0.5256, 0.7532], ["O", 0.2743, 0.7024, 0.3498], ["O", 0.8288, 0.2343, 0.872], ["Si", 0.6136, 0.2044, 0.6328], ["Be", 0.2015, 0.1756, 0.4068], ["Be", 0.3081, 0.3682, 0.4522], ["O", 0.0067, 0.4693, 0.6591], ["Si", 0.8517, 0.141, 0.6246], ["O", 0.0134, 0.9899, 0.1479], ["O", 0.5636, 0.926, 0.2433], ["O", 0.9506, 0.9312, 0.3973], ["O", 0.8997, 0.2679, 0.6338], ["O", 0.1953, 0.3012, 0.3971], ["O", 0.4572, 0.9832, 0.0544], ["O", 0.4735, 0.6116, 0.3167], ["Si", 0.6807, 0.4137, 0.2452], ["Be", 0.3403, 0.3162, 0.0347], ["O", 0.4812, 0.1325, 0.89], ["O", 0.9669, 0.3821, 0.4543], ["Be", 0.7084, 0.2866, 0.8595], ["Si", 0.0727, 0.6636, 0.9665], ["Si", 0.9312, 0.4723, 0.9487], ["Si", 0.3868, 0.0317, 0.401], ["Si", 0.5863, 0.2707, 0.0662], ["Si", 0.6033, 0.7215, 0.0023], ["O", 0.3913, 0.5561, 0.1249], ["O", 0.8166, 0.4214, 0.27]]}, "run_times": ["r²SCAN and HSE06 on the channel's crystal in our DFT code (8 atoms): 46 s on 16 vCPUs (Intel Xeon).", "melt, quench and vibrations of the glass with PET-MAD, 6 runs (126 atoms): 2,245 to 2,468 s each on 4 vCPUs (AMD EPYC).", "r²SCAN relaxation of the glass in our DFT code, 6 runs (126 atoms): 110 to 371 s each on 16 vCPUs (AMD EPYC).", "levels of the glass in our DFT code, once with HSE06 and twice with dielectric-dependent PBE0, 6 runs (126 atoms): 200 to 376 s each on 16 vCPUs (AMD EPYC, Intel Xeon).", "melt and quench of the insulator on the channel with PET-MAD, 10 runs (254 atoms): 1,290 to 2,238 s each on 16 vCPUs (AMD EPYC).", "r²SCAN relaxation of the stack in our DFT code, 10 runs (254 atoms): 212 to 750 s each on 16 vCPUs (AMD EPYC, Intel Xeon)."]}